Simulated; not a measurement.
{"formula": "SrPd2Ge2", "space_group": "P4/nmm", "property": "electric field gradients and quadrupole couplings", "method": {"name": "r²SCAN", "program": "dft", "known_error": "In our tests on 74 crystals, 83 quadrupole couplings of various elements lay typically 10% from the measured ones, and within 25% four times in five, though small ones can be far off."}, "caution": "Some of these results are doubtful; see the notes after them.", "structure": {"origin_choice": 2, "cell": {"a": 4.402, "c": 10.221}, "sites": [["Sr", "2c", 0.25, 0.25, 0.2534], ["Pd", "2a", 0.75, 0.25, 0], ["Pd", "2c", 0.25, 0.25, 0.6275], ["Ge", "2b", 0.75, 0.25, 0.5], ["Ge", "2c", 0.25, 0.25, 0.8775]], "relaxed_in": "r²SCAN", "starting_structure": "a calculated one from the Alexandria database"}, "values": {"sites": null}, "ground_state": {"method": "r²SCAN", "program": "dft", "energy_above_hull_meV_per_atom": 21, "magnetic_order": "none"}, "notes_on_the_results": {"notes": ["The gradients are for atoms at rest. Vzz is the tensor's principal value of largest size, in 10²¹ V/m², and η its asymmetry. C_Q is the size of eQVzz/h, for ⁷³Ge, which has spin 9/2 and Q = −196 mb (Stone, IAEA, INDC(NDS)-0833, 2021). A site's number counts its element's sites in the structure's order. None is given as a value, since a gradient at Ge didn't settle.", "At Ge1, Vzz = −10.3 along c and η = 0, so ⁷³Ge has C_Q = 49.0 MHz and its highest NQR line at 8.17 MHz.", "The gradient at Ge2 didn't settle, since its Vzz of about −0.28 changes by 0.10 on a coarser mesh of k-points.", "By Löwdin's projections, Ge1's p orbital along the axis of Vzz holds 1.08 electrons, and the two across it 0.84 each on average. These counts move charge from anions to cations, so they compare only between sites with like neighbours, and to about 0.03 electron. In our tests such counts followed large changes of a gradient, but not always those of about 10%.", "Vzz at other sites: Sr +0.98, Pd1 +4.63, Pd2 −1.49.", "At another element's site that isn't called unsure, a coarser mesh of k-points may change the gradient by up to a quarter, or by 0.04 × 10²¹ V/m² where it is small.", "The remaining notes are on the crystal's structure and ground state.", "The crystal lies 21 meV per atom above another structure of this formula, one from the Materials Project in space group I4/mmm."]}, "run_times": {"this_property": ["r²SCAN single point with electric field gradients, 2 runs (10 atoms): 10 s (968 k-points) and 16 s (1,960 k-points) on 16 vCPUs (AMD EPYC).", "r²SCAN single point (10 atoms, 432 k-points): 27 s on 4 vCPUs (AMD EPYC).", "Together these used 8.7 vCPU-minutes."]}}